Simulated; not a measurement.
{"formula": "Sr8La3Ru3O21", "space_group": "P1", "property": "band gap and magnetic moments under pressure", "method": {"name": "r²SCAN, from cells of slightly less and more volume with the shape and atoms relaxed, at 0 K", "program": "dft", "known_error": "In our tests of r²SCAN on nine mostly stiff crystals without moments, the gap's dE/d ln V was on average 1.0 eV from the measured one and its dE/dP 7 meV per GPa, though a soft crystal's error per GPa can be many times that, and those tests say nothing of a magnet's slopes."}, "notes": ["The remaining notes are on the crystal's structure and ground state.", "r²SCAN can choose the wrong magnetic order, or give one to a crystal that really has none."], "caution": "Some of these results are doubtful; see the notes after them.", "values": {"gap_slope_with_pressure_meV_per_GPa": null, "gap_slope_with_log_volume_eV": null, "least_direct_gap_slope_with_log_volume_eV": null, "log_moment_slope_with_log_volume": null, "hydrostatic_bulk_modulus_GPa": null}, "structure": {"cell": {"a": 5.739, "b": 6.909, "c": 14.63, "alpha": 98.82, "beta": 89.89, "gamma": 114.1}, "sites": [["Sr", "1a", 0, 0, 0], ["Sr", "1a", 0.0291, 0.0361, 0.7605], ["Sr", "1a", 0.3103, 0.5537, 0.9391], ["Sr", "1a", 0.3531, 0.6836, 0.4125], ["Sr", "1a", 0.4359, 0.8164, 0.1535], ["Sr", "1a", 0.6587, 0.3189, 0.3351], ["Sr", "1a", 0.7603, 0.4546, 0.7897], ["Sr", "1a", 0.9678, 0.8881, 0.2753], ["La", "1a", 0.1077, 0.1804, 0.53], ["La", "1a", 0.3784, 0.7146, 0.6678], ["La", "1a", 0.6818, 0.3557, 0.0803], ["Ru", "1a", 0.1737, 0.3471, 0.212], ["Ru", "1a", 0.5096, 0.0114, 0.876], ["Ru", "1a", 0.8579, 0.6735, 0.5395], ["O", "1a", 0.0595, 0.5632, 0.2541], ["O", "1a", 0.1786, 0.2811, 0.3377], ["O", "1a", 0.161, 0.3535, 0.6835], ["O", "1a", 0.1552, 0.793, 0.8584], ["O", "1a", 0.1498, 0.4174, 0.0858], ["O", "1a", 0.2196, 0.8768, 0.55], ["O", "1a", 0.2711, 0.1207, 0.1578], ["O", "1a", 0.4084, 0.2448, 0.9189], ["O", "1a", 0.4198, 0.9486, 0.3198], ["O", "1a", 0.5175, 0.9618, 0.003], ["O", "1a", 0.4913, 0.4914, 0.5267], ["O", "1a", 0.5293, 0.5397, 0.2328], ["O", "1a", 0.4882, 0.0677, 0.7512], ["O", "1a", 0.6169, 0.7759, 0.8262], ["O", "1a", 0.7742, 0.9148, 0.596], ["O", "1a", 0.743, 0.6756, 0.0554], ["O", "1a", 0.9014, 0.6497, 0.6629], ["O", "1a", 0.8241, 0.1417, 0.1902], ["O", "1a", 0.8701, 0.2293, 0.8944], ["O", "1a", 0.8361, 0.7684, 0.4259], ["O", "1a", 0.9345, 0.4409, 0.4906]], "relaxed_in": "r²SCAN", "starting_structure": "a calculated one from the Materials Project"}, "ground_state": {"method": "r²SCAN", "program": "dft", "energy_above_hull_meV_per_atom": 33, "band_gap_eV": 0.12, "magnetic_order": "antiferromagnetic"}, "notes_on_the_results": {"notes": ["Under pressure the structure rearranges, with atoms moving by up to 0.47 Å, so the numbers that follow may be far off, and don't count as results. With 1% less and more volume (steps of 0.01 in ln V), and the shape and atoms relaxed, in the same magnetic order, the pressure changes by +0.62 and −0.86 GPa, which is a bulk modulus of 73.9 GPa. Each 1% of volume changes a by 0.35%, b by 0.06% and c by 0.63%, and the angles too. The r²SCAN gap changes by +56 meV when squeezed and by −15 meV when stretched. Those make no single slope. The squeezed side alone gives a dE/d ln V of −5.57 eV and the stretched side −1.45, and neither counts as a result. The least direct gap changes by +79 meV when squeezed and by −15 meV when stretched. Those make no single slope. The squeezed side alone gives a dE/d ln V of −7.94 eV and the stretched side −1.49, and neither counts as a result. The integral of the spin density's size, which is 0.23 μB per atom, changes by −2.07% when squeezed and by +1.04% when stretched. Those make no single slope, as where the spin state changes. The squeezed side alone gives a d ln m/d ln V of 2.07 and the stretched side 1.04, and neither counts as a result.", "Its elastic constants didn't settle whether the structure is mechanically stable, and these results are for it with its symmetry kept.", "The remaining notes are on the crystal's structure and ground state.", "The crystal's relaxation moved far from the starting structure.", "Without a U, the gap in r²SCAN of a compound with moments on an open d shell can be several times too narrow.", "The ground state leaves out spin–orbit coupling, which is strong on Ru, and can change or remove the moments, and with them the order and any gap."]}, "run_times": {"this_property": ["r²SCAN relaxation in a fixed cell, 11 runs (70 atoms, 48 k-points, spin-polarised): from 12 min (6 steps) to 22 min (12 steps) on 16 vCPUs (AMD EPYC), summing to 2.9 h.", "r²SCAN single point with band energies, 3 runs (70 atoms, 48 k-points, spin-polarised): from 7.0 min to 9.8 min (both of those: bands at 109 k-points) on 16 vCPUs (AMD EPYC), summing to 25 min.", "Together these used 54 vCPU-hours."]}}